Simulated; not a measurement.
{"formula": "WMnRh2", "space_group": "P4/mmm", "property": "magnetic ground state among collinear orders", "method": {"name": "r²SCAN", "program": "dft", "known_error": "On metals of V to Ni other than oxides and halides in our tests, it told rightly whether a magnet has a net moment or is an antiferromagnet in 82 of 96, made strong magnets' net moments 14% too large on average, and gave moments to 13 of 22 that have no magnetic order. Its competing phases and elements may have used any of our builds. Put on one zero, their energies agreed within 0.13 meV per atom in nine of ten, but about one magnetic run in fifty ended in another state."}, "notes": ["The moments are spins alone, and a site's is that within a sphere whose radius is about 0.4 of its atom's shortest bond.", "The values with spin–orbit coupling rest on a further run, with no atom moved and the spins started along c. All the others leave it out.", "Moments that are too large can reverse the polarisation's sign, as they do in iron.", "In our tests r²SCAN made most magnetic metals' net moments too large, a few by over half. A weak moment can be several times too large, and even a large one may not be real."], "caution": "Some of these results are doubtful; see the notes after them.", "values": {"magnetic_order": "ferrimagnetic", "kind_of_order_is_decided_in_this_method": true, "net_moment_μB_per_formula_unit": 2.61, "magnetisation_T": 0.54, "site_moments_μB": {"W": -0.69, "Mn": 3.36, "Rh": 0.06}, "spin_polarisation_at_fermi_level_percent": -37, "with_spin_orbit": {"sizes_of_spin_moments_μB": {"W": 0.67, "Mn": 3.36}, "net_spin_moment_μB_per_formula_unit": 2.64}, "without_it_on_the_same_k_points": {"sizes_of_spin_moments_μB": {"W": 0.69, "Mn": 3.36}, "net_spin_moment_μB_per_formula_unit": 2.61}, "list_of_orders": [{"order": "parallel spins on Mn with W opposed", "energy_meV_per_magnetic_atom": 0}, {"order": "spins opposed in none of the Mn–Mn pairs at 3.74 Å and 1/4 at 3.88 Å", "energy_meV_per_magnetic_atom": 38}, {"order": "spins opposed in none of the Mn–Mn pairs at 3.74 Å and all at 3.88 Å", "energy_meV_per_magnetic_atom": 111}, {"order": "spins opposed in none of the Mn–Mn pairs at 3.74 Å and half at 3.88 Å", "energy_meV_per_magnetic_atom": 143}, {"order": "spins opposed in all of the Mn–Mn pairs at 3.74 Å and all at 3.88 Å", "energy_meV_per_magnetic_atom": 150}]}, "structure": {"cell": {"a": 3.879, "c": 3.735}, "sites": [["W", "1a", 0, 0, 0], ["Mn", "1c", 0.5, 0.5, 0], ["Rh", "2e", 0, 0.5, 0.5]], "relaxed_in": "r²SCAN", "starting_structure": "a calculated one from the Alexandria database"}, "ground_state": {"method": "r²SCAN", "program": "dft", "energy_above_hull_meV_per_atom": 131}, "notes_on_the_results": {"notes": ["By their coarse meshes of k-points, the list's energies can be several meV off.", "The polarisation is averaged over about 0.1 eV, and is negative since it favours the minority spin.", "This is the lowest state found from eight collinear starts. The list's distances and energies, per Mn, are from rougher runs with fewer k-points, on the structure relaxed from parallel spins. With the two compared states relaxed and with the full k-points, the best other state whose large spins aren't parallel lies 30 meV per Mn higher. The best other state turns over less often than the simplest orders do, as with two layers up and two down, or unevenly, as with one spin in four. Against parallel spins, the lowest of the simplest lies at +108 meV per Mn with the full k-points. The list leaves out further states, from +209 up."]}}